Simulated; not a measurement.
{"formula": "Ce2Fe17N3", "space_group": "R-3m", "property": "orbital make-up of the electronic states", "method": {"name": "r²SCAN, with Löwdin's projections of the states", "program": "our DFT code", "known_error": "In our tests on 61 crystals, our DFT code and VASP agreed within 0.05 eV on a centre and 1 point on a share nine times in ten, but another choice of orbitals often changes a share by 10 to 60% of itself, and typically moves a centre by 0.1 eV, or by 0.3 for an early metal's d and 0.7 for a metal's p."}, "notes": ["Our DFT code projects the states on free atoms' orbitals, made orthogonal by Löwdin's method, and our own script averages over energy, so counts and shares are approximate.", "A shell's centre is the mean energy of the middle 80% of its filled states, over all its element's atoms, and its marks are the means around their 10% and 90% points. Its count includes its share of the bonds, so a formally empty shell has one too.", "What a shell has below the lowest energy that is counted, as in the 2s bands of N, O and F, is left out, so its count can be short.", "Energies are from the Fermi level, and states are counted down to −12 eV. A shell may have gaps between its marks, so its centre is a mean and needn't be a level. Weight in a distant band can pull a mark far out, and the centre too.", "Densities of states are of both spins, and are converged to about 5%, except beside narrow peaks and in dips. Those at the Fermi level are averaged over about 0.1 eV, so beside a steep edge they take in its tail.", "The rest of the states lies in shells that aren't named, such as most elements' outer s, or in no orbital, as between the atoms. Most metals' empty p shells aren't projected on, so their neighbours' counts and shares take in part of that weight.", "The d shell of Ce is wide enough to take in part of the neighbours' states, so its weight in the filled states and at the Fermi level can be too high.", "These states are calculated without spin–orbit coupling, which would split Ce 4f.", "The remaining notes are on the crystal's structure and ground state.", "r²SCAN leaves the 4f electron of trivalent Ce at the Fermi level, which can make an insulator a metal. A partly filled 4f shell has several states in r²SCAN, and a calculation can end in one that is up to 0.1 eV per atom above the lowest.", "r²SCAN can give a metal moments that are too large, or that the real one lacks, and can choose the wrong order.", "r²SCAN puts the magnetic metals Cr, Fe and Co too low in energy beside many of their compounds, so this crystal's energy above the hull may be too high."], "values": {"filled_shells": {"Ce 5d": {"electrons_per_atom": 2.4, "centre_eV": -2.77, "lower_mark_eV": -6.3, "upper_mark_eV": -0.7}, "Ce 4f": {"electrons_per_atom": 1.1, "centre_eV": -0.72, "lower_mark_eV": -3.1, "upper_mark_eV": -0.1}, "Fe 3d": {"electrons_per_atom": 6.7, "centre_eV": -2.69, "lower_mark_eV": -4.7, "upper_mark_eV": -0.9}, "N 2p": {"electrons_per_atom": 4.2, "centre_eV": -5.26, "lower_mark_eV": -7.0, "upper_mark_eV": -1.7}}, "states_at_the_fermi_level_per_eV_per_atom": 0.48, "mean_states_per_eV_per_atom_in_ranges_from_the_fermi_level": {"−1.5 to 0 eV": 1.03, "−0.3 to 0 eV": 0.5, "0 to 0.3 eV": 0.64, "0 to 1.5 eV": 1.33}, "shares_at_the_fermi_level_percent": {"Fe 3d": 48, "Ce 4f": 27, "N 2p": 6, "Ce 5d": 3, "the rest": 15}, "states_at_the_fermi_level_per_eV_per_atom_of_its_element": {"Ce 5d": 0.18, "Ce 4f": 1.42, "Fe 3d": 0.3, "N 2p": 0.21}}, "structure": {"cell": {"a": 8.753, "c": 12.635}, "sites": [["Ce", "6c", 0, 0, 0.3427], ["Fe", "6c", 0, 0, 0.0954], ["Fe", "9d", 0.5, 0, 0.5], ["Fe", "18f", 0.2814, 0, 0], ["Fe", "18h", 0.1619, 0.8381, 0.18], ["N", "9e", 0.5, 0, 0]], "relaxed_in": "r²SCAN", "starting_structure": "a calculated one from the Materials Project"}, "ground_state": {"method": "r²SCAN", "program": "our DFT code", "energy_above_hull_meV_per_atom": 105, "magnetic_order": "ferrimagnetic"}, "notes_on_the_results": {"notes": ["Within 1.5 eV of the Fermi level the density of states, per eV and atom and averaged over about 0.1 eV, is highest (2.59) at +1.15 eV. It stays above half of that from +0.93 to +1.48 eV. Within 1.5 eV of the Fermi level it is lowest (0.47) at −0.30 eV."]}, "run_times": {"this_property": ["Our DFT code, r²SCAN single point with density of states (22 atoms, 6×6×6 k-mesh, 10×10×10 k-mesh for the density of states, spin-polarised): 82 s on 16 vCPUs (AMD EPYC)."]}}